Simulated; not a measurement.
{"subject": "β-Ga₂O₃ with Ta on 4.17% of the Ga sites (1.6×10²¹ cm⁻³)", "series": ["Dopants on 4.17% of the Ga sites of β-Ga₂O₃ (1.6×10²¹ cm⁻³)", "Ta on Ga in β-Ga₂O₃"], "host": {"name": "β-Ga₂O₃", "space_group": "C2/m", "conventional_vectors_ang": {"a": [12.256, 0.0, 0.005], "b": [0.0, 3.04, 0.0], "c": [-1.389, 0.0, 5.641]}, "about": "Its lattice was relaxed beforehand in our DFT code, with r²SCAN.", "conduction_edge_at": "Γ", "valence_edge_at": "a point 0.70 Å⁻¹ from Γ"}, "cell": {"about": "One neutral dopant in a periodic cell with the undoped lattice, so the dopants form an ordered array, all of them substitutional, with no pairs, clusters or compensating defects. It doesn't show whether so much can be dissolved, or how much of it would be active in a real sample. In particular, one neutral dopant can't form a negative DX centre by taking another's electron.", "formula": "Ga23O36Ta", "nearest_dopants_apart_ang": 8.7, "vectors_ang": [[4.74, 4.56, 5.643], [-4.74, 4.56, -5.643], [-7.517, 4.56, 5.638]]}, "structure": {"method": "r²SCAN in VASP 6.6.1 (our patched build), on a k-mesh of 3×3×3, through Γ, with our own optimiser. PBEsol first relaxed 12 starts with no symmetry in a cell of 60 atoms: the dopant on each of the 2 distinct sites, and on the best one or two, with its neighbours moved out or in, with a bond broken in either of two ways, and shaken. r²SCAN then relaxed the lowest few there, each with the symmetry that it nearly had, and the best once more with no symmetry and a bond stretched. That search was repeated in a cell of 30 atoms, where free electrons cost more, and its best form, if new, was tried too. A form with less symmetry is taken only if it's lower by about 0.03 eV. In r²SCAN, a dopant whose valence differs from the replaced atom's began with a moment, and unless one is given lost it, or was lower without it. A hybrid's own relaxation, which wasn't run, might trap a carrier that this leaves free.", "known_error": "The search can miss a lower form for a dopant with two or more spare electrons. ", "site": "Ga 4i, beside 6 O", "point_group": "m", "keeps_the_site's_symmetry": true, "dopant's_move_ang": 0.05, "bonds_ang": ["O 1.964", "O 2.006", "O 2.006", "O 2.042", "O 2.142", "O 2.142"], "moment_bohr_magnetons": 1.0, "the_replaced_atom's_bonds_ang": ["O 1.938", "O 1.945", "O 1.945", "O 2.012", "O 2.073", "O 2.073"], "atoms_near_the_dopant_ang": ["Ta 0.000 0.000 0.000", "O 1.942 0.000 0.290", "O -0.365 1.604 1.147", "O -0.365 -1.604 1.147", "O -1.919 0.000 -0.696", "O 0.163 1.597 -1.419", "O 0.162 -1.597 -1.419", "Ga 0.000 -3.103 -0.052", "Ga 0.000 3.103 -0.052", "Ga -1.748 1.553 -2.153", "Ga -1.748 -1.553 -2.153", "O 1.083 0.000 3.132", "Ga 0.086 1.538 2.947", "Ga 0.086 -1.538 2.947", "Ga -3.309 0.000 0.595", "Ga 2.960 -1.559 0.583", "Ga 2.960 1.560 0.583", "O 2.459 0.000 -2.453", "Ga 1.482 1.531 -2.771", "Ga 1.482 -1.530 -2.771", "O -1.347 0.000 -3.245", "O -2.738 0.000 2.338", "O 1.909 -3.046 0.321", "O 1.909 3.046 0.321", "O -1.920 3.043 -0.745", "O -1.920 -3.042 -0.745"], "other_forms": [{"energy_over_it_eV": 0.75, "site": "Ga 4i, beside 4 O", "point_group": "m", "keeps_the_site's_symmetry": true, "dopant's_move_ang": 0.47, "bonds_ang": ["O 1.876", "O 1.917", "O 1.989", "O 1.989"], "moment_bohr_magnetons": 0.99}]}, "lattice_strain": {"method": "r²SCAN in VASP 6.6.1 (our patched build): the doped cell's stress, less the undoped cell's and corrected for the plane waves' cutoff and the forces left on its atoms, over the host's stiffness. This is the strain that would free the cell, to first order, averaged over the dopant's orientations. It includes the free carriers' own effect. The bands below are at the undoped lattice, and the gap's further change is the undoped host's under this strain, in r²SCAN.", "known_error": "Against measured lattices, for 17 dopants in Si, Ge, diamond, GaAs, GaSb and two oxides, the median error in the strain over the dopants' density was 0.25 Å³, or 9%, with every sign right, which passed our check. In those oxides, Nb's in SrTiO₃ was 1% too large, and Sn's in In₂O₃ 37% too small. It has no layered host.", "mean_linear_strain_percent": 0.682, "by_axis_percent": {"along a": 0.533, "along b": 0.965, "normal to a and b": 0.549}, "linear_strain_over_the_dopants'_density_ang3": 4.3, "gap's_further_change_eV": -0.162}, "bands": {"method": "Each method is a self-consistent run in VASP 6.6.1 (our patched build) on the structure above, with a Gaussian smearing of 0.08 eV and no spin–orbit coupling. Our own script unfolds its orbitals by projecting them on the host's Bloch states. A doped cell's band edge is where most of the weight of the host's edge state has gone, so the dopant's own states may lie in the gap beyond it. Where the dopant splits degenerate states, an edge or valley is the mean of those that fold onto one k-point of the cell. Changes are from the same cell with no dopant, and an edge's own shift is against the mean potential at the cores of the host's atoms beyond the dopant's neighbours. A share on an atom is that of the weight within all the atoms' spheres. Carriers count as free where over half of their orbital (or 35%, if that gives a whole number of them) lies on the host's few states nearest the edge, or nearly all on its nearest dozen, and the edge itself holds some. Two filled orbitals that share one such state evenly count as one. The plane waves reach 430 eV, with the PAW files Ga_d_GW, O_GW and Ta_pv. The undoped host's Fermi surface for that many carriers comes from fine k-meshes of its primitive cell, in the same method, at 0 K, and gives the rigid bands' values. The unfolded band's shift and slope at one pair of k-points then give the values with the dopant, and those with the same carriers in a uniform background in its place. Those points lie away from the array's Bragg planes, on HSE06's surface for the nearest of 0.5, 1, 2 or 3 carriers in the cell. An ordered array also slows an orbital just by mixing in the host's states that it folds nearby, as a random alloy wouldn't. So the slope is divided by that which the same mixture of up to 14 of the nearest would have in the rigid bands. The Fermi level and the edges keep the array's repulsion between those states, except among nearly level ones, whose mean is taken. The optical mass is ne²/ε₀ωp², with ωp unscreened, so a measured plasma edge lies lower by about √ε∞. It has no enhancement by phonons. None of these functionals has the carriers' dynamical screening, which narrows a real doped crystal's gap, and only the hybrid has part of their exchange. The absorption edge is the lowest vertical transition that the carriers don't block, whether or not it's allowed, with no excitons or band tails. The band that holds no carriers is taken to shift as its edge does. The array folds host states near the conduction edge onto each other, and the dopant's self-consistent potential mixes them. The scattering potential is the root-mean-square matrix element between those that first become nearly level, about 1.21 eV from the edge and 0.67 Å⁻¹ apart, times the cell's volume. Where a second band is nearly level at the same wavevector, the mean includes the element with it too, which may be zero by symmetry. In the Born approximation the rate of scattering between them goes as its square. It isn't a mobility, and says nothing of scattering between other states. It's left out where the dopant mixes them strongly with further levels. Levels are from the doped cell's valence edge, and their ranges are over the k-points that were run. The dopant's own are the states with over a quarter of their weight on it, within the energies that were looked at.", "known_error": "The masses missed our check against measured plasma energies: for 10 pairs of host and dopant, HSE06's median error was 32%, and the meta-GGAs' 19 to 34%. In HSE06, Mo in In₂O₃ got no mass, and counts as a miss. P in Ge was within 1%, Sn in In₂O₃ about 10% too light, C in GaAs 45% too heavy, and Nb in SrTiO₃ 65% too light. Two labs' masses for Al in ZnO themselves differ by a factor of 1.8. The rise of the absorption edge, or of the Fermi level over the valence edge, missed our check: for 10 donors in oxides and GaN, HSE06's was always above the measured one, by a median of 0.24 eV, or 82%, and the meta-GGAs' by 0.23 to 0.29 eV. It had the right order in 39 of the 41 pairs of one lab's samples that differ by over 0.05 eV. The gap's narrowing by carriers missed our check: for Si in β-Ga₂O₃ and Zn in GaAs, HSE06 gave only about 12% of that inferred from measurements, and the meta-GGAs about 5%. Which of a dopant's carriers are bound, and its own levels, weren't checked against measurements, and one dopant in a cell can't be a mixture of charge states. Mo on 6.25% of In₂O₃'s In sites has no free electrons here in HSE06, though measured Mo-doped films have 2 to 5×10²⁰ cm⁻³. In our tests on F in ZnO and Al in Si, a cutoff of 620 eV with finer grids moved the meta-GGAs' change of gap, Fermi level and mass by at most 1%. For Al in 54 atoms of Si, a finer k-mesh moved HSE06's by 3%, 1% and under 1%. The array's shape matters. For 147 dopants in two shapes of cell, scaled to one concentration, r²SCAN's change of gap differed by a median of 0.012 eV (28% of it), and for one in ten by over 0.04 eV, or more than its own size. Between two shapes of cell, for 120 donors and acceptors in r²SCAN, the dopant's effect on the Fermi level differed by a median of 0.006 eV (2% of its depth), and for one in ten by over 0.04 eV (9%). Its effect on the mass differed by under 4% of the mass for nine in ten. ", "HSE06, a screened hybrid": {"k_mesh": "2×2×2, shifted off Γ", "spin": "It was started with a moment, and the array's moments are all parallel. An edge's level is the two spins' mean.", "outcome": "Each dopant gives 1 free electron to the host's conduction band, or 1.6×10²¹ cm⁻³.", "moment_bohr_magnetons": {"cell": 1.0, "in_the_dopant's_sphere": 0.74, "in_its_neighbours'": -0.01}, "undoped_gap_eV": 4.149, "gap_change_eV": -0.024, "conduction_edge": {"shift_eV": -0.099, "weight_kept_percent": 90, "on_the_dopant_percent": 4.3, "split_in_the_majority_spin_between": [{"shift_eV": -0.653, "weight_percent": 8}, {"shift_eV": -0.086, "weight_percent": 90}], "minority_spin_over_majority_eV": -0.028}, "valence_edge": {"shift_eV": -0.076, "weight_kept_percent": 94, "on_the_dopant_percent": 0.0, "minority_spin_over_majority_eV": 0.0}, "free_electrons": {"with_the_dopant": {"fermi_level_above_the_conduction_edge_eV": 1.37, "fermi_level_above_the_valence_edge_eV": 5.495, "absorption_edge's_rise_eV": 1.36, "optical_mass_in_electron_masses": 0.463, "unscreened_plasma_energy_eV": 2.17}, "undoped_in_a_uniform_background": {"gap_change_eV": -0.168, "fermi_level_above_the_conduction_edge_eV": 1.434, "absorption_edge's_rise_eV": 1.28, "optical_mass_in_electron_masses": 0.449, "unscreened_plasma_energy_eV": 2.21}, "undoped_with_rigid_bands": {"fermi_level_above_the_conduction_edge_eV": 1.371, "absorption_edge's_rise_eV": 1.385, "optical_mass_in_electron_masses": 0.465, "optical_mass_by_axis": {"along a": 0.481, "along b": 0.46, "normal to a and b": 0.456}, "unscreened_plasma_energy_eV": 2.17, "states_at_the_fermi_level_per_eV_cm3": 2.2e+21}}, "band_at_the_fermi_surface": {"slope_over_the_undoped_band's": 1.0, "with_only_the_seven_nearest_put_down_to_the_array": 1.0, "with_the_array's_own_slowing": 0.99, "weight_kept_percent": 96, "on_the_dopant_percent": 1.5, "mostly_in_its_shell": "d", "on_the_replaced_atom_when_undoped_percent": 2.1}, "scattering_potential_for_electrons_eV_ang3": 19.0, "impurity_bands_in_the_gap": [{"spin": "majority", "mean_eV": 3.65, "range_eV": [3.57, 3.7], "filled_percent": 100, "on_the_dopant_percent": 78, "on_its_neighbours_percent": 10, "can_hold_electrons": 1}], "dopant's_own_levels": [{"shell": "d", "lies": "in the gap", "spin": "majority", "mean_eV": 3.65, "range_eV": [3.61, 3.7], "filled_percent": 100, "on_the_dopant_percent": 78}, {"shell": "d", "lies": "in the conduction band", "spin": "majority", "mean_eV": 6.01, "range_eV": [5.94, 6.09], "filled_percent": 0, "on_the_dopant_percent": 73}, {"shell": "d", "lies": "in the conduction band", "spin": "minority", "mean_eV": 6.5, "range_eV": [6.25, 6.83], "filled_percent": 0, "on_the_dopant_percent": 60}], "energies_looked_at_eV": [-1.2, 7.6]}, "r²SCAN, a meta-GGA": {"k_mesh": "4×4×4, shifted off Γ", "spin": "It was started with a moment, and the array's moments are all parallel. An edge's level is the two spins' mean.", "outcome": "Each dopant gives 1 free electron to the host's conduction band, or 1.6×10²¹ cm⁻³.", "moment_bohr_magnetons": {"cell": 1.02, "in_the_dopant's_sphere": 0.72, "in_its_neighbours'": 0.0}, "undoped_gap_eV": 2.964, "gap_change_eV": 0.09, "conduction_edge": {"shift_eV": 0.012, "weight_kept_percent": 90, "on_the_dopant_percent": 4.9, "split_in_the_majority_spin_between": [{"shift_eV": -0.016, "weight_percent": 90}, {"shift_eV": 0.425, "weight_percent": 8}], "minority_spin_over_majority_eV": 0.055}, "valence_edge": {"shift_eV": -0.078, "weight_kept_percent": 94, "on_the_dopant_percent": 0.0, "minority_spin_over_majority_eV": 0.001}, "free_electrons": {"with_the_dopant": {"fermi_level_above_the_conduction_edge_eV": 1.336, "fermi_level_above_the_valence_edge_eV": 4.391, "absorption_edge's_rise_eV": 1.432, "optical_mass_in_electron_masses": 0.503, "unscreened_plasma_energy_eV": 2.09}, "undoped_in_a_uniform_background": {"gap_change_eV": -0.02, "fermi_level_above_the_conduction_edge_eV": 1.364, "absorption_edge's_rise_eV": 1.349, "optical_mass_in_electron_masses": 0.483, "unscreened_plasma_energy_eV": 2.13}, "undoped_with_rigid_bands": {"fermi_level_above_the_conduction_edge_eV": 1.358, "absorption_edge's_rise_eV": 1.363, "optical_mass_in_electron_masses": 0.484, "optical_mass_by_axis": {"along a": 0.501, "along b": 0.479, "normal to a and b": 0.474}, "unscreened_plasma_energy_eV": 2.13, "states_at_the_fermi_level_per_eV_cm3": 2.3e+21}, "rigid_bands'_change_with_spin_orbit_coupling": {"fermi_level's_depth_eV": 0.0, "optical_mass_percent": 0}}, "band_at_the_fermi_surface": {"slope_over_the_undoped_band's": 0.96, "with_only_the_seven_nearest_put_down_to_the_array": 0.96, "with_the_array's_own_slowing": 0.95, "weight_kept_percent": 95, "on_the_dopant_percent": 2.2, "mostly_in_its_shell": "d", "on_the_replaced_atom_when_undoped_percent": 2.0}, "scattering_potential_for_electrons_eV_ang3": 20.0, "dopant's_own_levels": [{"shell": "d", "lies": "in the conduction band", "spin": "majority", "mean_eV": 3.47, "range_eV": [3.23, 3.55], "filled_percent": 100, "on_the_dopant_percent": 74}, {"shell": "d", "lies": "in the conduction band", "spin": "majority", "mean_eV": 4.77, "range_eV": [4.61, 5.0], "filled_percent": 0, "on_the_dopant_percent": 69}, {"shell": "d", "lies": "in the conduction band", "spin": "minority", "mean_eV": 5.24, "range_eV": [4.95, 5.57], "filled_percent": 0, "on_the_dopant_percent": 65}], "energies_looked_at_eV": [-1.2, 6.6]}, "TASK, a meta-GGA made for band gaps": {"k_mesh": "4×4×4, shifted off Γ", "spin": "It was started with a moment, and the array's moments are all parallel. An edge's level is the two spins' mean.", "outcome": "States that aren't host-like lie at the Fermi level and pin it, so each dopant gives about 0.74 free electrons to the host's conduction band, or 1.2×10²¹ cm⁻³. That is our estimate of what the band holds once it has one Fermi level with those states, whose own levels are held fixed. The run's coarse k-mesh counts 0.82. It's more sensitive still to the dopant's bonds, which are r²SCAN's in every method. ", "moment_bohr_magnetons": {"cell": 1.2, "in_the_dopant's_sphere": 0.92, "in_its_neighbours'": -0.08}, "undoped_gap_eV": 4.058, "gap_change_eV": 0.127, "conduction_edge": {"shift_eV": 0.048, "weight_kept_percent": 73, "on_the_dopant_percent": 11.0, "split_in_the_majority_spin_between": [{"shift_eV": -0.243, "weight_percent": 24}, {"shift_eV": 0.064, "weight_percent": 73}], "minority_spin_over_majority_eV": -0.033}, "valence_edge": {"shift_eV": -0.079, "weight_kept_percent": 95, "on_the_dopant_percent": 0.0, "minority_spin_over_majority_eV": -0.001}, "free_electrons": {"with_the_dopant": {"fermi_level_above_the_conduction_edge_eV": 1.088, "fermi_level_above_the_valence_edge_eV": 5.273, "absorption_edge's_rise_eV": 1.22}, "undoped_with_rigid_bands": {"fermi_level_above_the_conduction_edge_eV": 1.088, "absorption_edge's_rise_eV": 1.093, "optical_mass_in_electron_masses": 0.458, "optical_mass_by_axis": {"along a": 0.478, "along b": 0.451, "normal to a and b": 0.447}, "unscreened_plasma_energy_eV": 1.88, "states_at_the_fermi_level_per_eV_cm3": 2e+21}}, "scattering_potential_for_electrons_eV_ang3": 26.0, "impurity_bands_in_the_gap": [{"spin": "majority", "mean_eV": 4.0, "range_eV": [3.89, 4.05], "filled_percent": 100, "on_the_dopant_percent": 78, "on_its_neighbours_percent": 9, "can_hold_electrons": 1}], "dopant's_own_levels": [{"shell": "d", "lies": "in the gap", "spin": "majority", "mean_eV": 4.0, "range_eV": [3.93, 4.05], "filled_percent": 100, "on_the_dopant_percent": 78}, {"shell": "d", "lies": "in the conduction band", "spin": "majority", "mean_eV": 5.38, "range_eV": [5.24, 5.59], "filled_percent": 13, "on_the_dopant_percent": 73}, {"shell": "d", "lies": "in the conduction band", "spin": "majority", "mean_eV": 5.56, "range_eV": [5.46, 5.71], "filled_percent": 0, "on_the_dopant_percent": 75}, {"shell": "d", "lies": "in the conduction band", "spin": "minority", "mean_eV": 6.61, "range_eV": [6.32, 6.99], "filled_percent": 0, "on_the_dopant_percent": 62}], "energies_looked_at_eV": [-1.1, 7.7], "notes": ["We couldn't follow the unfolded band at the sampled k-points, where the dopant mixes strongly with it or another band crosses it, so it's given no mass, and its Fermi level takes the host's band as rigid beyond the edge."]}, "LAK, a meta-GGA made for gaps and bonding": {"k_mesh": "4×4×4, shifted off Γ", "spin": "It was started with a moment, and the array's moments are all parallel. An edge's level is the two spins' mean.", "outcome": "Each dopant gives 1 free electron to the host's conduction band, or 1.6×10²¹ cm⁻³.", "moment_bohr_magnetons": {"cell": 1.02, "in_the_dopant's_sphere": 0.73, "in_its_neighbours'": 0.01}, "undoped_gap_eV": 3.243, "gap_change_eV": 0.056, "conduction_edge": {"shift_eV": -0.022, "weight_kept_percent": 56, "on_the_dopant_percent": 21.0, "split_in_the_majority_spin_between": [{"shift_eV": -0.093, "weight_percent": 56}, {"shift_eV": 0.178, "weight_percent": 42}], "minority_spin_over_majority_eV": 0.141}, "valence_edge": {"shift_eV": -0.078, "weight_kept_percent": 94, "on_the_dopant_percent": 0.0, "minority_spin_over_majority_eV": 0.001}, "free_electrons": {"with_the_dopant": {"fermi_level_above_the_conduction_edge_eV": 1.361, "fermi_level_above_the_valence_edge_eV": 4.66, "absorption_edge's_rise_eV": 1.42, "optical_mass_in_electron_masses": 0.502, "unscreened_plasma_energy_eV": 2.09}, "undoped_in_a_uniform_background": {"gap_change_eV": -0.009, "fermi_level_above_the_conduction_edge_eV": 1.343, "absorption_edge's_rise_eV": 1.338, "optical_mass_in_electron_masses": 0.482, "unscreened_plasma_energy_eV": 2.13}, "undoped_with_rigid_bands": {"fermi_level_above_the_conduction_edge_eV": 1.339, "absorption_edge's_rise_eV": 1.343, "optical_mass_in_electron_masses": 0.483, "optical_mass_by_axis": {"along a": 0.498, "along b": 0.477, "normal to a and b": 0.475}, "unscreened_plasma_energy_eV": 2.13, "states_at_the_fermi_level_per_eV_cm3": 2.3e+21}}, "band_at_the_fermi_surface": {"slope_over_the_undoped_band's": 0.96, "with_only_the_seven_nearest_put_down_to_the_array": 0.96, "with_the_array's_own_slowing": 0.95, "weight_kept_percent": 95, "on_the_dopant_percent": 2.4, "mostly_in_its_shell": "d", "on_the_replaced_atom_when_undoped_percent": 2.1}, "scattering_potential_for_electrons_eV_ang3": 19.0, "dopant's_own_levels": [{"shell": "d", "lies": "in the conduction band", "spin": "majority", "mean_eV": 3.41, "range_eV": [3.31, 3.46], "filled_percent": 100, "on_the_dopant_percent": 77}, {"shell": "d", "lies": "in the conduction band", "spin": "majority", "mean_eV": 5.0, "range_eV": [4.86, 5.25], "filled_percent": 0, "on_the_dopant_percent": 72}, {"shell": "d", "lies": "in the conduction band", "spin": "minority", "mean_eV": 5.56, "range_eV": [5.25, 5.91], "filled_percent": 0, "on_the_dopant_percent": 64}], "energies_looked_at_eV": [-1.2, 6.8]}, "agreement": "The methods disagree on the number of free carriers. At the undoped lattice the gap narrows in HSE06, and widens in r²SCAN, TASK and LAK. Against the rigid bands', the optical mass changes by no more than 8% in HSE06, r²SCAN and LAK."}, "run_times": ["PBEsol relaxation of a doped cell in VASP, 24 runs (30 to 60 atoms): 61 to 1,608 s each on 8 vCPUs (AMD EPYC, Intel Xeon).", "r²SCAN relaxation of a doped cell in VASP, 14 runs (30 to 60 atoms): 833 to 3,593 s each on 32 vCPUs (AMD EPYC, Intel Xeon).", "r²SCAN stress of the doped cell in VASP (60 atoms): 2,283 s on 32 vCPUs (AMD EPYC).", "r²SCAN stress of the undoped cell in VASP (60 atoms): 1,383 s on 32 vCPUs (AMD EPYC).", "r²SCAN bands of the doped cell in VASP (60 atoms): 1,984 s on 32 vCPUs (AMD EPYC).", "r²SCAN bands of the undoped cell in VASP (60 atoms): 1,016 s on 32 vCPUs (AMD EPYC).", "r²SCAN bands of the undoped cell with carriers in a uniform background in VASP (60 atoms): 977 s on 32 vCPUs (AMD EPYC).", "TASK bands of the doped cell in VASP (60 atoms): 2,397 s on 32 vCPUs (AMD EPYC).", "TASK bands of the undoped cell in VASP (60 atoms): 1,125 s on 32 vCPUs (AMD EPYC).", "TASK bands of the undoped cell with carriers in a uniform background in VASP (60 atoms): 1,219 s on 32 vCPUs (AMD EPYC).", "LAK bands of the doped cell in VASP (60 atoms): 2,076 s on 32 vCPUs (Intel Xeon).", "LAK bands of the undoped cell in VASP (60 atoms): 1,066 s on 32 vCPUs (AMD EPYC).", "LAK bands of the undoped cell with carriers in a uniform background in VASP (60 atoms): 784 s on 32 vCPUs (AMD EPYC).", "HSE06 bands of the doped cell in VASP (60 atoms): 6,310 s on 32 vCPUs (Intel Xeon).", "HSE06 bands of the undoped cell in VASP (60 atoms): 4,177 s on 32 vCPUs (AMD EPYC).", "HSE06 bands of the undoped cell with carriers in a uniform background in VASP (60 atoms): 4,027 s on 32 vCPUs (AMD EPYC)."]}